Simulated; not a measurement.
{"formula": "Ba2MnCrO6", "space_group": "C2/m", "property": "relaxed structure and formation energy", "method": {"name": "r²SCAN+U (U = 1.7 eV on Mn and 1 eV on Cr)", "program": "dft", "known_error": "On oxides and halides with a U in our tests, it missed measured formation enthalpies by 0.03 eV per atom and volumes by 1% on average. Its competing phases and elements may have used any of our builds. Put on one zero, their energies agreed within 0.13 meV per atom in nine of ten, but about one magnetic run in fifty ended in another state."}, "notes": ["A learned potential took the relaxation's first steps, and DFT finished it. No distortion of lower symmetry was looked for, except any that an order of spins or orbitals brings, so the crystal may be unstable against one.", "The hull is built from a list of measured and predicted phases of these elements, in the same method. Most of those were relaxed by a learned potential and then loosely by DFT, which in a few left the potential's cell as it was.", "The energies of the metals with a U, and of O₂, F₂ and Cl₂, each have a shift that is fitted to measured formation enthalpies.", "A label such as O1 counts that element's sites, in the structure's order.", "The formation energy is relative to bcc Ba, Mn's fitted energy, Cr's fitted energy and O₂'s fitted energy.", "Our list of phases has no other structure of this formula, so none was compared.", "In our tests on oxides, the gap in r²SCAN with a U missed measured ones by 0.5 eV on average, and was about as often too wide as too narrow.", "r²SCAN+U can choose the wrong magnetic order, or give one to a crystal that really has none.", "With a U, an order of the d orbitals can distort a crystal far more than it really does."], "caution": "Some of these results are doubtful; see the notes after them.", "structure": {"cell": {"a": 9.979, "b": 5.701, "c": 4.827, "beta": 91.67}, "sites": [["Ba", "4i", 0.3322, 0, 0.245], ["Mn", "2a", 0, 0, 0], ["Cr", "2c", 0, 0, 0.5], ["O", "4i", 0.1502, 0, 0.7704], ["O", "8j", 0.0731, 0.224, 0.2583]], "relaxed_in": "r²SCAN+U (U = 1.7 eV on Mn and 1 eV on Cr)", "before_relaxation": {"source": "a calculated one from the Alexandria database", "space_group": "P-3m1", "cell": {"a": 5.798, "c": 4.976}, "sites": [["Ba", "2d", "1/3", "2/3", 0.2381], ["Mn", "1a", 0, 0, 0], ["Cr", "1b", 0, 0, 0.5], ["O", "6i", 0.1489, 0.8511, 0.7522]]}}, "values": {"formation_energy_eV_per_atom": -2.547, "energy_above_hull_meV_per_atom": 53, "band_gap_eV": 0.74, "gap_is_direct": false, "least_direct_gap_eV": 0.85, "density_g_per_cm3": 5.78, "volume_Å3_per_atom": 13.72, "magnetic_order": "ferrimagnetic", "kind_of_order_is_decided_in_this_method": false, "net_moment_μB_per_formula_unit": 1.0, "dimensions_of_bonding": 3, "is_polar": false, "nearest_neighbours_Å": {"Cr–O": 1.89, "Mn–O": 1.89, "Ba–O": 2.86}, "neighbours": {"Ba": "12 O at 2.86 to 3.16 Å [BaO₁₂ anticuboctahedron]", "Mn": "6 O (2 at 1.89 and 4 at 1.91 Å) and 2 Cr at 2.41 Å [MnO₆ octahedron, angles 84 to 96°]", "Cr": "6 O (4 at 1.89 and 2 at 1.96 Å) and 2 Mn at 2.41 Å [CrO₆ octahedron, angles 84 to 96°]", "O1": "1 Mn at 1.89 Å, 1 Cr at 1.96 Å (Mn–O–Cr 78°) and 4 Ba (2 at 2.86, 1 at 2.88 and 1 at 3.16 Å)", "O2": "1 Cr at 1.89 Å, 1 Mn at 1.91 Å (Cr–O–Mn 79°) and 4 Ba at 2.87 to 3.07 Å"}, "shortest_distances_of_other_pairs_Å": {"Ba–Mn": 3.49, "Ba–Cr": 3.51}, "lowest_mixture_of_other_formulas": [{"formula": "Ba6Mn5O16", "space_group": "Cmce", "share_of_atoms": 0.45, "formation_energy_eV_per_atom": -2.586, "structure_is_from": "the Materials Project"}, {"formula": "Ba3Cr2O8", "space_group": "C2", "share_of_atoms": 0.433, "formation_energy_eV_per_atom": -2.686, "structure_is_from": "the Materials Project"}, {"formula": "MnCr2O4", "space_group": "Fd-3m", "share_of_atoms": 0.117, "formation_energy_eV_per_atom": -2.337, "structure_is_from": "the Materials Project"}], "energy_above_that_mixture_meV_per_atom": 53}, "notes_on_the_results": {"notes": ["The crystal's relaxation began in space group P-3m1 with 10 atoms in the primitive cell, and didn't keep that symmetry.", "Through its 12 O, Ba shares faces with 8 Ba, 3 Mn and 3 Cr, and corners with 6 Ba, 3 Mn and 3 Cr. Through its 6 O, Mn shares faces with 6 Ba and 2 Cr, and corners with 6 Ba. Through its 6 O, Cr shares faces with 6 Ba and 2 Mn, and corners with 6 Ba.", "The magnetic order is undecided, since the states that were compared may fill their orbitals differently.", "Against the structure on which the magnetic orders were first compared, the lowest one's relaxation strains the crystal by up to 1.8% and shifts atoms by up to 0.09 Å.", "Occupations of the d shells' natural orbitals, out of 1 for each spin, with U = 1 eV on Cr and 1.7 eV on Mn: Mn, majority 0.99 × 2, 0.97, 0.50, 0.48 and minority 0.34 × 2, 0.19, 0.15, 0.11; Cr, majority 0.98, 0.94, 0.44, 0.38, 0.31 and minority 0.36, 0.34, 0.23, 0.19, 0.16.", "The electrons with a U may settle in several states, and this is the lowest that a search found in this cell. The orbitals with a U have less symmetry than the starting structure, and the atoms were free to follow.", "The band gap is indirect, from the zone-boundary point k = (1, 0, −0.5) to the zone-boundary point k = (1, 0, 0). Both edges of the gap belong to the minority spin. The least direct gap within one spin lies at the zone-boundary point k = (1, 0, −0.5). Here k is in the reciprocal axes of the conventional cell."]}, "run_times": {"relaxation_and_ground_state": ["The learned potential PET-OMat, first guess at the structure, which DFT may not use (10 atoms): 13 s on 4 vCPUs (AMD EPYC).", "r²SCAN+U single point, 14 runs: from 10 s (10 atoms, 80 k-points, spin-polarised) to 26 s (20 atoms, 24 k-points, spin-polarised, light settings) on 4 vCPUs (AMD EPYC), summing to 3.9 min.", "r²SCAN+U single point, 11 runs (spin-polarised): from 11 s (20 atoms, 90 k-points, light settings) to 2.0 min (40 atoms, 96 k-points) on 16 vCPUs (AMD EPYC), summing to 7.8 min.", "r²SCAN+U search for the lowest filling of the orbitals, 3 runs (spin-polarised, light settings): from 2.0 min (20 atoms, 12 k-points) to 2.6 min (10 atoms, 3×3×3 k-mesh) on 4 vCPUs (AMD EPYC), summing to 6.7 min.", "r²SCAN+U relaxation, 10 runs (spin-polarised): from 11 s (10 atoms, 150 k-points, 5 steps) to 5.2 min (20 atoms, 192 k-points, 16 steps) on 16 vCPUs (AMD EPYC), summing to 17 min.", "r²SCAN+U single point with band energies, 3 runs (10 atoms, 300 k-points, spin-polarised): from 14 s (bands at 25 k-points) to 27 s (bands at 259 k-points) on 16 vCPUs (AMD EPYC), summing to 59 s.", "Together these used 7.5 vCPU-hours."]}}